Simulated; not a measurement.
{"material": "amorphous SiO₂/largely crystalline HfO₂ with an oxide layer of 50% Ca and 50% Y", "family": "dipole layers between amorphous silica and largely crystalline hafnia", "design": {"dopant": "Ca", "codopant": "Y", "share": 50}, "added_cations_1e14_per_cm2": {"Ca": 3.63, "Y": 3.63}, "method": "Learned potentials made this structure. NEP89 quenched the two films, and PET-MAD relaxed them, and then, with every mass set to 25 u, melted the middle of the stack at 5000 K, held it at 3200 K for 4.5 ps, cooled it to 1400 K in 9 ps and then to 100 K, and relaxed it. r²SCAN at 500 eV (PAW, Γ point, dipole correction) then relaxed it for up to 12 steps, towards 0.12 eV/Å. Atoms tagged 0 stayed where the potentials put them, and those tagged 2 moved as one body. The undoped stacks' and crystalline oxides' values were calculated beforehand in the DFT code, with the same PAW files. A threshold shift is the vacuum step of a blank, which is the same stack with a layer of HfO₂, less this stack's.", "check_against_measurements": "This method missed its check: for six elements, differences between mean shifts were 0.32 V off, where 0.25 was allowed and predicting no change gives 0.44. That supports a large change's direction, and not its size. The other quantities are unchecked. No measured shift was compared for Ca. Measured with Y alone, in other stacks: −0.14 V for 0.1 nm of its oxide, and −0.22 V for 0.7 nm (Zheng et al., IEEE Transactions on Electron Devices, 2022).", "limits": "There is no silicon channel, gate metal or fixed charge, and the layer was put at the interface by hand. The potentials have no explicit long-range electrostatics. PET-MAD's energies favour large dipoles more than r²SCAN's do, so it probably exaggerates differences between layers. The slab's free faces can set its gap. The melt's height is fixed by an assumed volume for each oxide, which the added thickness mostly repeats.", "note": "This is one small glass. Its step scatters from glass to glass by 0.6 to 1.2 V, depending on the layer, so only the mean of many is a prediction. A state's shares are as the DFT code divides it among the atoms, and another division would give other shares.", "zero_of_the_shifts": "The blank only adds HfO₂ to HfO₂, which should shift nothing, yet its vacuum step lies 0.26 ± 0.05 V from that of the stack with no layer, for an unknown cause. So the zero of these shifts is unsure by about that much, and those from the blank were mostly more negative than the measured ones.", "threshold_shift_of_all_cells_V": {"mean": -0.735, "standard_error": 0.08, "cells": 128, "mean_from_the_stack_with_no_layer": -0.47}, "r2SCAN": {"vacuum_step_hafnia_less_silica_eV": -1.412, "slab_gap_eV": 4.063, "highest_filled_state_shares": {"O": 0.95, "Si": 0.02, "Hf": 0.01, "Y": 0.01, "Ca": 0.01}, "lowest_empty_state_shares": {"O": 0.4, "Si": 0.0, "Hf": 0.59, "Y": 0.01, "Ca": 0.0}, "threshold_shift_V": 0.241, "largest_force_left_eV_per_angstrom": 0.089, "dopants": {"Ca": {"effective_coordination_number": 4.83, "oxygen_bond_angstrom": 2.351, "share_of_its_oxygens_on_Si": 0.71, "share_of_its_oxygens_on_Hf": 0.53}, "Y": {"effective_coordination_number": 5.73, "oxygen_bond_angstrom": 2.321, "share_of_its_oxygens_on_Si": 0.29, "share_of_its_oxygens_on_Hf": 0.79}}, "Si_O_Si_bridges": 40, "oxygens_on_one_Si": 16, "O_O_bonds": 0}, "structure_from_the_learned_potentials": {"cell_angstrom": [10.5, 10.5, 29.0], "elements": "O O O O O Si Si O O O O O O O Si O O Si O O O Si Si Si Si O O Si O O O Si O Si O O O O O O O Si O O O Si O Si O O Si Si O O Si O Si O O Si Si O O O Si O Si O O Si O Si Hf Hf Hf Hf Hf O O O O Hf O O Hf O Hf Hf Hf O O O O Hf O Hf O O O O O O O O O O O O O O O Hf Hf O Hf O Hf O O O Hf O Hf O O O O Hf O Hf O Hf Hf Hf O O O O O O O O O Hf Y O O O Y O O Y O Ca Ca O Y O O O Ca Ca", "tags": "111011110011111000011110100010110000011011011000010000010010110001100001212121212122212122111222111222212211211212212212111122111111212212212211111111111111111111", "positions_angstrom": [[0.109, 10.114, 15.232], [4.476, 6.878, 11.14], [2.446, 4.878, 10.11], [6.349, 4.383, 5.873], [6.892, 9.232, 8.911], [4.48, 6.15, 16.0], [2.91, 6.15, 11.118], [2.864, 6.114, 15.703], [3.03, 7.819, 6.226], [0.044, 4.913, 8.604], [0.225, 0.336, 10.012], [6.608, 6.661, 12.671], [7.765, 0.649, 10.703], [2.088, 1.613, 11.802], [9.758, 10.158, 13.841], [4.617, 9.996, 6.394], [5.6, 1.878, 5.88], [1.66, 4.864, 8.66], [2.139, 3.711, 7.628], [5.04, 4.77, 15.232], [6.625, 8.816, 11.357], [7.78, 2.336, 10.707], [2.438, 8.717, 9.552], [7.954, 4.515, 6.138], [6.08, 7.237, 11.252], [3.749, 8.804, 8.574], [10.024, 2.492, 7.559], [2.183, 3.877, 6.007], [4.625, 0.747, 12.302], [4.959, 3.397, 7.953], [1.755, 3.373, 16.136], [8.255, 4.78, 15.697], [3.728, 3.622, 5.577], [8.817, 10.15, 6.274], [9.662, 0.844, 5.542], [1.021, 2.878, 5.412], [1.15, 9.013, 8.572], [6.402, 5.391, 19.446], [6.622, 6.754, 9.758], [2.187, 6.271, 8.065], [6.524, 2.9, 9.876], [3.748, 1.975, 11.718], [5.723, 0.973, 8.352], [9.123, 8.877, 10.111], [2.13, 7.396, 10.408], [6.803, 7.678, 8.424], [1.872, 5.429, 5.598], [10.202, 9.527, 9.056], [5.679, 7.827, 7.255], [2.454, 9.801, 10.811], [5.149, 3.364, 6.325], [10.038, 2.383, 5.931], [9.385, 9.998, 7.775], [8.171, 4.303, 7.753], [5.798, 0.552, 6.77], [4.011, 2.12, 10.098], [9.48, 3.697, 8.501], [8.848, 3.365, 5.391], [7.431, 3.573, 14.936], [4.233, 8.568, 7.06], [7.626, 9.577, 10.3], [9.069, 3.027, 9.944], [7.244, 10.468, 6.39], [8.555, 5.945, 5.621], [9.135, 7.288, 6.34], [7.818, 6.268, 15.283], [5.25, 2.325, 9.107], [8.223, 7.359, 7.699], [0.26, 7.228, 6.518], [1.817, 6.752, 6.553], [8.934, 8.699, 5.539], [1.21, 0.319, 11.306], [1.018, 1.24, 23.172], [4.475, 4.898, 19.112], [3.613, 2.99, 22.088], [9.967, 8.127, 19.214], [8.861, 6.49, 22.064], [6.479, 1.625, 18.034], [2.497, 4.738, 21.792], [4.824, 6.204, 17.587], [7.742, 4.74, 21.78], [10.464, 1.024, 19.274], [4.984, 2.994, 23.561], [7.426, 9.984, 23.598], [6.278, 1.238, 23.184], [9.012, 10.044, 19.879], [3.614, 6.491, 22.085], [2.554, 2.627, 17.791], [8.859, 9.989, 22.063], [2.17, 2.987, 23.609], [1.156, 2.725, 19.404], [3.634, 9.99, 20.04], [5.562, 1.49, 15.284], [6.278, 4.739, 23.181], [10.228, 2.989, 23.539], [1.023, 4.737, 23.174], [10.126, 5.001, 18.372], [1.237, 0.965, 17.464], [8.757, 6.505, 20.01], [5.023, 1.246, 21.602], [5.024, 8.24, 21.601], [7.427, 6.49, 23.595], [2.169, 6.49, 23.601], [8.9, 1.021, 13.987], [7.743, 8.239, 21.777], [10.27, 1.243, 21.583], [9.842, 4.539, 15.618], [8.901, 2.994, 19.966], [10.271, 8.244, 21.584], [5.743, 9.463, 13.949], [3.842, 0.995, 17.708], [6.28, 8.237, 23.179], [7.063, 8.016, 14.521], [7.426, 2.991, 23.597], [1.022, 8.241, 23.172], [7.09, 9.494, 16.196], [3.612, 9.993, 22.084], [4.982, 9.993, 23.556], [3.839, 6.697, 19.979], [2.168, 9.99, 23.605], [1.502, 9.611, 16.586], [1.123, 6.849, 19.756], [4.93, 1.023, 19.342], [6.047, 9.777, 19.054], [10.229, 6.491, 23.539], [4.982, 6.491, 23.561], [4.464, 3.563, 17.51], [6.026, 2.988, 16.439], [0.96, 9.632, 19.326], [2.628, 8.349, 19.398], [3.169, 8.757, 17.584], [0.94, 4.789, 19.791], [8.86, 2.99, 22.064], [8.241, 4.649, 19.142], [2.495, 1.242, 21.789], [10.271, 4.738, 21.586], [0.44, 7.929, 17.336], [2.498, 8.243, 21.791], [5.021, 4.744, 21.602], [9.209, 1.078, 17.717], [10.226, 9.995, 23.538], [7.742, 1.239, 21.786], [8.138, 8.265, 18.323], [7.688, 10.255, 17.924], [6.665, 0.928, 13.46], [2.565, 5.871, 12.623], [7.463, 2.724, 12.221], [7.662, 4.324, 17.225], [4.778, 9.821, 16.119], [2.404, 4.786, 18.441], [8.698, 8.924, 13.725], [1.002, 5.613, 16.657], [5.179, 7.5, 15.407], [3.696, 9.301, 12.996], [6.174, 4.429, 13.157], [0.388, 10.229, 12.596], [6.446, 7.648, 19.621], [4.155, 3.291, 12.562], [2.861, 9.741, 15.12], [3.951, 2.906, 19.892], [10.168, 2.043, 15.782], [2.91, 4.311, 14.136]]}, "structure_after_r2SCAN": {"cell_angstrom": [10.5, 10.5, 29.0], "elements": "O O O O O Si Si O O O O O O O Si O O Si O O O Si Si Si Si O O Si O O O Si O Si O O O O O O O Si O O O Si O Si O O Si Si O O Si O Si O O Si Si O O O Si O Si O O Si O Si Hf Hf Hf Hf Hf O O O O Hf O O Hf O Hf Hf Hf O O O O Hf O Hf O O O O O O O O O O O O O O O Hf Hf O Hf O Hf O O O Hf O Hf O O O O Hf O Hf O Hf Hf Hf O O O O O O O O O Hf Y O O O Y O O Y O Ca Ca O Y O O O Ca Ca", "tags": "111011110011111000011110100010110000011011011000010000010010110001100001212121212122212122111222111222212211211212212212111122111111212212212211111111111111111111", "positions_angstrom": [[0.187, 9.704, 15.091], [4.471, 6.908, 11.145], [2.459, 4.871, 10.094], [6.349, 4.383, 5.873], [6.891, 9.222, 8.897], [4.715, 5.828, 15.864], [2.917, 6.13, 11.111], [3.099, 5.795, 15.622], [3.03, 7.819, 6.226], [0.044, 4.913, 8.604], [0.229, 0.332, 10.011], [6.686, 6.48, 12.528], [7.794, 0.577, 10.636], [2.141, 1.541, 11.812], [9.849, 9.887, 13.713], [4.617, 9.996, 6.394], [5.6, 1.878, 5.88], [1.66, 4.864, 8.66], [2.139, 3.711, 7.628], [5.24, 4.466, 15.069], [6.679, 8.735, 11.323], [7.805, 2.259, 10.664], [2.438, 8.69, 9.527], [7.954, 4.515, 6.138], [6.092, 7.169, 11.204], [3.749, 8.804, 8.574], [10.024, 2.492, 7.559], [2.183, 3.877, 6.007], [4.694, 0.604, 12.182], [4.959, 3.397, 7.953], [1.957, 3.034, 15.898], [8.462, 4.493, 15.453], [3.728, 3.622, 5.577], [8.817, 10.15, 6.274], [9.662, 0.844, 5.542], [1.021, 2.878, 5.412], [1.15, 9.013, 8.572], [6.672, 4.909, 19.215], [6.59, 6.706, 9.702], [2.187, 6.271, 8.065], [6.511, 2.86, 9.91], [3.811, 1.849, 11.656], [5.723, 0.973, 8.352], [9.148, 8.819, 10.086], [2.133, 7.388, 10.421], [6.803, 7.678, 8.424], [1.872, 5.429, 5.598], [10.202, 9.527, 9.056], [5.679, 7.827, 7.255], [2.507, 9.802, 10.733], [5.149, 3.364, 6.325], [10.038, 2.383, 5.931], [9.385, 9.998, 7.775], [8.171, 4.303, 7.753], [5.798, 0.552, 6.77], [3.978, 2.058, 10.036], [9.48, 3.697, 8.501], [8.848, 3.365, 5.391], [7.625, 3.302, 14.712], [4.233, 8.568, 7.06], [7.661, 9.508, 10.268], [9.071, 2.998, 9.923], [7.244, 10.468, 6.39], [8.555, 5.945, 5.621], [9.135, 7.288, 6.34], [7.983, 5.974, 15.045], [5.243, 2.315, 9.098], [8.223, 7.359, 7.699], [0.26, 7.228, 6.518], [1.817, 6.752, 6.553], [8.934, 8.699, 5.539], [1.262, 0.265, 11.271], [1.286, 0.785, 22.883], [4.744, 4.451, 18.895], [3.88, 2.535, 21.798], [10.17, 7.708, 18.907], [9.128, 6.035, 21.774], [6.7, 1.249, 17.795], [2.764, 4.284, 21.502], [5.175, 5.856, 17.427], [8.009, 4.286, 21.49], [10.668, 0.659, 18.992], [5.251, 2.539, 23.271], [7.693, 9.529, 23.308], [6.545, 0.784, 22.894], [9.253, 9.619, 19.584], [3.881, 6.037, 21.795], [2.779, 2.253, 17.518], [9.126, 9.535, 21.774], [2.437, 2.533, 23.319], [1.415, 2.318, 19.158], [3.867, 9.549, 19.756], [5.754, 1.171, 15.075], [6.546, 4.285, 22.891], [10.495, 2.535, 23.25], [1.29, 4.282, 22.884], [10.389, 4.528, 18.133], [1.425, 0.637, 17.192], [9.004, 6.07, 19.711], [5.29, 0.791, 21.312], [5.291, 7.785, 21.311], [7.694, 6.035, 23.305], [2.436, 6.035, 23.311], [9.037, 0.77, 13.89], [8.01, 7.784, 21.487], [10.538, 0.788, 21.293], [10.051, 4.276, 15.346], [9.172, 2.502, 19.678], [10.538, 7.789, 21.295], [5.794, 9.16, 13.774], [4.04, 0.594, 17.458], [6.547, 7.782, 22.889], [7.181, 7.73, 14.332], [7.694, 2.536, 23.307], [1.289, 7.786, 22.882], [7.266, 9.178, 15.936], [3.879, 9.538, 21.794], [5.25, 9.538, 23.266], [4.066, 6.254, 19.71], [2.435, 9.536, 23.315], [1.647, 9.248, 16.391], [1.347, 6.434, 19.411], [5.158, 0.605, 19.067], [6.251, 9.357, 18.749], [10.496, 6.036, 23.249], [5.25, 6.037, 23.271], [4.706, 3.172, 17.275], [6.268, 2.654, 16.195], [1.18, 9.21, 18.927], [2.856, 7.92, 19.121], [3.34, 8.322, 17.301], [1.232, 4.367, 19.534], [9.127, 2.536, 21.775], [8.512, 4.196, 18.9], [2.762, 0.787, 21.5], [10.538, 4.283, 21.297], [0.577, 7.496, 17.031], [2.765, 7.789, 21.501], [5.288, 4.29, 21.312], [9.408, 0.716, 17.454], [10.494, 9.541, 23.248], [8.009, 0.784, 21.496], [8.343, 7.86, 18.013], [7.903, 9.88, 17.664], [6.808, 0.596, 13.262], [2.59, 5.809, 12.604], [7.547, 2.539, 12.194], [7.932, 3.991, 16.987], [4.919, 9.493, 15.904], [2.687, 4.372, 18.202], [8.752, 8.717, 13.456], [1.182, 5.309, 16.456], [5.366, 7.192, 15.264], [3.747, 9.12, 12.812], [6.3, 4.23, 13.016], [0.504, 10.045, 12.516], [6.637, 7.183, 19.225], [4.265, 3.17, 12.451], [2.973, 9.474, 14.928], [4.202, 2.468, 19.634], [10.385, 1.773, 15.572], [3.016, 4.114, 13.991]]}, "run_times": ["melt and quench of 2 cells with the learned potential PET-MAD, 64 runs (162 atoms): 2,284 to 5,014 s each on 4 vCPUs (AMD EPYC, Intel Xeon).", "r²SCAN relaxation, 128 runs (162 atoms): 101 to 951 s each on 16 vCPUs (AMD EPYC, Intel Xeon).", "HSE06 single point, 4 runs (162 atoms): 421 to 576 s each on 16 vCPUs (AMD EPYC)."]}